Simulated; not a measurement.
{"formula": "SrLaFeRuO6", "space_group": "Pc", "property": "effective masses", "method": {"name": "r²SCAN+U without spin–orbit coupling or phonons, as the bare bands' conductivity masses, averaged over each edge's carriers at 300 K", "program": "The DFT code and BoltzTraP2 26.3.1"}, "notes": ["A carrier's mass is the harmonic mean over directions.", "The distance to the next band is the least at one k-point, among the states within 0.1 eV of the edge.", "The moments are held in their order, which a real crystal may have lost at 300 K. Another order, even of nearly the same energy, can halve or double a heavy mass.", "Values are capped at 50 mₑ. A heavier mass is only rough, and the interpolation's noise can make it far too light.", "These masses can depend strongly on the U, and with the same U two codes differed by a quarter in one of our tests. Real carriers in such a crystal may hop as small polarons, which are left out.", "The remaining notes are on the crystal's structure and ground state.", "r²SCAN+U can choose the wrong magnetic order, or give one to a crystal that really has none."], "caution": "Some of these results are doubtful; see the notes after them.", "structure": {"cell": {"a": 5.558, "b": 5.549, "c": 9.713, "beta": 125.36}, "sites": [["Sr", "2a", 0, 0.2252, 0], ["La", "2a", 0.4952, 0.2844, 0.5031], ["Fe", "2a", 0.7474, 0.244, 0.2502], ["Ru", "2a", 0.2458, 0.2495, 0.7506], ["O", "2a", 0.001, 0.4752, 0.7826], ["O", "2a", 0.0768, 0.0311, 0.2863], ["O", "2a", 0.4352, 0.477, 0.2214], ["O", "2a", 0.4986, 0.0376, 0.7125], ["O", "2a", 0.5541, 0.262, 1.002], ["O", "2a", 0.927, 0.2425, 0.4993]], "relaxed_in": "r²SCAN+U (U = 2.5 eV on Fe)", "starting_structure": "a calculated one from the Materials Project"}, "values": {"electron_mass_mₑ": 4.3, "electron_masses_by_direction_mₑ": {"at 6° from a": 1.9, "at 6° from the normal to the ab plane": 7.2, "along b": 24}, "electron_density_of_states_mass_mₑ": 6.3, "effective_density_of_conduction_states_at_300_K_per_cm3": 4e+20, "distance_to_the_next_conduction_band_of_its_spin_eV": 0.0, "hole_mass_mₑ": 3.3, "hole_masses_by_direction_mₑ": {"at 2° from the normal to the ab plane": 1.2, "at 2° from a": 18, "along b": "over 50"}, "hole_density_of_states_mass_mₑ": 6.9, "effective_density_of_valence_states_at_300_K_per_cm3": 4.5e+20, "distance_to_the_next_valence_band_of_its_spin_eV": 0.0}, "ground_state": {"method": "r²SCAN+U", "program": "dft", "energy_above_hull_meV_per_atom": 8, "magnetic_order": "antiferromagnetic"}, "notes_on_the_results": {"notes": ["Two bands of one spin meet at the conduction bottom.", "Holes: 1.19 mₑ at 2° from the normal to the ab plane, 17.9 at 2° from a and 250 along b, with a harmonic mean of 3.33. Their density-of-states mass, with all bands and valleys, is 6.88 mₑ. At the edge's own wavevector, the next band of its spin lies 0.08 eV lower. Among the states within 0.1 eV of the edge, that vertical distance falls to zero.", "The gap of these bands, 0.34 eV, is well under HSE06's, 1.67, but HSE06 can overstate the gaps of such compounds, so either may be the nearer.", "The real crystal may be a metal, without these band edges.", "The magnetic cell is twice as large as the crystal's primitive cell. That folds the bands, so the next band can be the same one, brought from another wavevector.", "The remaining notes are on the crystal's structure and ground state.", "Against the structure on which the magnetic orders were first compared, the lowest one's relaxation shifts atoms by up to 0.05 Å.", "The crystal has moments on Ru, which has no U, and in our tests on such compounds the gap in r²SCAN+U was typically a third of HSE06's.", "The ground state leaves out spin–orbit coupling, which is strong on Ru, and can change or remove the moments, and with them the order and any gap."], "on_the_method": {"known_error": "We have no test on magnets or on bands as narrow as its electrons' and holes', whose masses depend strongly on the functional and the U, and whose real carriers often hop as small polarons."}}, "run_times": {"this_property": ["r²SCAN+U single point with band energies, 6 runs (40 atoms, 80 k-points, spin-polarised): from 53 s (bands at 1 k-point) to 7.7 min (bands at 262 k-points) on 16 vCPUs (AMD EPYC), summing to 31 min.", "BoltzTraP2, band interpolation and Boltzmann transport (40 atoms, 12 bands, 522 irreducible k-points): 6 s on 4 vCPUs (Intel Xeon).", "Together these used 8.3 vCPU-hours."]}}